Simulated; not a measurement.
{"formula": "Ti6Ir7Ga16", "space_group": "Fm-3m", "property": "optical response and colour of a metal", "method": {"name": "r²SCAN", "program": "dft", "known_error": "In our tests on 21 metals, its reflectance near 633 nm missed the measured one by 4 percentage points in the median, but by 19 to 28 in copper, TiN and AuAl₂, and in an earlier test by 38 in VN."}, "notes": ["The spectrum is that of independent particles, without local fields or spin–orbit coupling. The free electrons' damping isn't calculated, but taken as 0.1 eV. The transitions between bands are smeared by 0.1 eV, and their lifetimes, which would smooth peaks and dips, are left out.", "A reflectance is a flat surface's at normal incidence, and the colour is that of its mirror reflection in daylight. They and ε are means over polarisations. The film is free-standing and has that mean ε, and the sunlight is AM1.5G. The sphere is far smaller than the wavelength, and a value for a range is a mean over photon energy.", "The lowest plasmon is taken as the first energy at which ε₁ rises through zero with an ε₂ under 2, or under 5 if that zero is sharp. The strongest peak of energy loss can lie far higher. Over 8 eV ε₁ often grazes zero, so the plasmon can be many eV wide, and another zero could have counted. Its energy hasn't been tested against measurement."], "structure": {"cell": {"a": 12.125}, "sites": [["Ti", "24e", 0.3164, 0, 0], ["Ir", "4a", 0, 0, 0], ["Ir", "24d", 0, 0.25, 0.25], ["Ga", "32f", 0.1224, 0.1224, 0.1224], ["Ga", "32f", 0.3491, 0.3491, 0.3491]], "relaxed_in": "r²SCAN", "starting_structure": "a calculated one from the Materials Project"}, "values": {"unscreened_plasma_energy_of_free_electrons_eV": 2.33, "lowest_plasmon_eV": 18.81, "interband_onset_eV": null, "reflectance_percent": {"450 nm": 49, "550 nm": 59, "633 nm": 61, "650 nm": 61}, "permittivity_at_633_nm": {"ε1": -2.7, "ε2": 28}, "interband_ε2": {"0.5 eV": 61, "0.75 eV": 39, "1 eV": 26, "1.25 eV": 21, "1.5 eV": 26, "2 eV": 27, "3 eV": 9.8, "5 eV": 8.9}, "plasmonic_quality_−ε1/ε2_at_633_nm": 0.1, "colour_CIELAB": {"L*": 81, "a*": -2, "b*": 10, "C*": 10}, "sunlight_absorbed_by_an_opaque_piece_percent": 44, "daylight_through_a_10_nm_film_percent": 21, "absorption_of_a_small_sphere_in_water_um2_per_um3": {"400 to 700 nm": 17, "700 to 1350 nm": 4.5}, "mean_interband_ε2_from_800_to_2500_nm": 32}, "ground_state": {"method": "r²SCAN", "program": "dft", "energy_above_hull_meV_per_atom": 74, "magnetic_order": "none"}, "notes_on_the_results": {"notes": ["The DFT code found the electrons' ground state again for the spectrum, with its own PAW datasets, at the structure that an earlier build had relaxed. The spectrum's ε₁ includes, at each photon energy, the part from the empty bands above those that are summed, and from the atoms' cores where their datasets allow that.", "The mean ε₁ first rises through zero at 1.06 eV, but with an ε₂ of 23 that is too damped to count as a plasmon. The lowest zero that is sharp, or has little loss, is the plasmon at 18.81 eV.", "Up to 8 eV, the mean ε₂ of the transitions between bands has a local peak of 35 at 1.8 eV. It is already over 1 at 0.3 eV, the lowest energy that is looked at, so no onset is given. A clear window, in which it stays under 1 just above the plasmon, is looked for only where the plasmon lies under 5 eV.", "The absorption of a small sphere of it in water has no strong, clear peak between 0.5 and 5 eV, but rises to 40 μm² per μm³ by 5 eV. The sphere's plasmon needs ε₁ near −3.5 and a small ε₂."]}, "run_times": {"this_property": ["r²SCAN single point with independent-particle optics (29 atoms, 5×5×5 k-mesh, 199 empty bands, k·p interpolation between the k-points): 31 s on 16 vCPUs (Intel Xeon)."]}}